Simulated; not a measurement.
{"formula": "RbNaPa2S5", "space_group": "I4/mcm", "property": "Bader charges", "method": {"name": "r²SCAN+rVV10, with Bader's analysis of the density", "program": "our DFT code", "known_error": "In our tests on over 100 crystals, our DFT code's and VASP's mean charges of an element differed by 0.01 e in the median, and by about 0.3 e at most, in perchlorates, where our DFT code's match a calculation with all the electrons."}, "notes": ["Sites are numbered by element in the order of the structure's list, and are given only where an element's atoms differ by 0.05 e or more.", "A Bader charge is not an oxidation state: in a salt it's usually smaller, and in an alloy it also counts how the atoms share the space.", "Our own script averages the atoms' charges, and gives any maximum of the density on a bond between two like atoms of a non-metal or metalloid to those atoms.", "Electrons between the atoms, as in an electride, count as an atom's unless the density has a maximum there.", "The values leave out spin–orbit coupling.", "The remaining notes are on the crystal's structure and ground state.", "Few compounds of Pa have been made, so a missing competing phase is likelier than usual.", "A partly filled 5f shell has several states in r²SCAN, and a calculation can end in one that is up to 0.1 eV per atom above the lowest, with another gap and another ranking of the magnetic orders.", "r²SCAN puts the filled 5f levels of protactinium too high and the empty ones too low, which can close a gap, and then makes its magnetic order unreliable.", "r²SCAN+rVV10 can give a metal moments that are too large, or that the real one lacks, and can choose the wrong order."], "caution": "The crystal's structure or ground state is in some doubt; see the notes after the results.", "values": {"mean_charges_e": {"Rb": 0.83, "Na": 0.84, "Pa": 2.17, "S": -1.2}, "charges_of_unlike_sites_e": {"S1": -1.15, "S2": -1.21}, "mean_basin_volumes_Å3": {"Rb": 28.0, "Na": 9.5, "Pa": 19.0, "S": 28.8}}, "structure": {"cell": {"a": 7.618, "c": 15.13}, "sites": [["Rb", "4a", 0, 0, 0.25], ["Na", "4b", 0, 0.5, 0.25], ["Pa", "8h", 0.1596, 0.6596, 0], ["S", "4c", 0, 0, 0], ["S", "16l", 0.1488, 0.6488, 0.3857]], "relaxed_in": "r²SCAN+rVV10", "starting_structure": "a calculated one from the Alexandria database"}, "ground_state": {"method": "r²SCAN+rVV10", "program": "our DFT code", "energy_above_hull_meV_per_atom": 39, "magnetic_order": "ferromagnetic", "kind_of_order_is_decided_in_this_method": false}, "notes_on_the_results": {"notes": ["The remaining notes are on the crystal's structure and ground state.", "The ground state's moments on protactinium are the spins alone, without the orbital moments that spin–orbit coupling brings. The real moments on protactinium, and their order, may be quite different, or they may vanish.", "The magnetic order is undecided, since the lowest states are too close to rank with confidence.", "The ground state's bands, in r²SCAN+rVV10, touch or overlap only slightly, and that functional can close a real gap.", "Spin–orbit coupling takes the ground state's density of states at the Fermi level from 0.19 to 0.50 per eV per atom. So large a change may come from a sharp peak, and is then unreliable."]}, "run_times": {"this_property": ["Our DFT code, r²SCAN+rVV10 single point with Bader charges (18 atoms, 256 k-points, spin-polarised): 1.7 min on 16 vCPUs (Intel Xeon)."]}}